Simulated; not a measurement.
{"formula": "LaIrPt", "space_group": "Imma", "property": "optical response and colour of a metal", "method": {"name": "r²SCAN", "program": "dft", "known_error": "In our tests on 21 metals, its reflectance near 633 nm missed the measured one by 4 percentage points in the median, but by 19 to 28 in copper, TiN and AuAl₂, and in an earlier test by 38 in VN."}, "notes": ["The spectrum is that of independent particles, without local fields or spin–orbit coupling. The free electrons' damping isn't calculated, but taken as 0.1 eV. The transitions between bands are smeared by 0.1 eV, and their lifetimes, which would smooth peaks and dips, are left out.", "A reflectance is a flat surface's at normal incidence, and the colour is that of its mirror reflection in daylight. They and ε are means over polarisations. The film is free-standing and has that mean ε, and the sunlight is AM1.5G. The sphere is far smaller than the wavelength, and a value for a range is a mean over photon energy. The dip is the lowest clear local minimum from 390 to 750 nm, and its place is only rough.", "r²SCAN misplaces the f levels of La, so the transitions from or to them are unreliable.", "The lowest plasmon is taken as the first energy at which ε₁ rises through zero with an ε₂ under 2, or under 5 if that zero is sharp. The strongest peak of energy loss can lie far higher. Over 8 eV ε₁ often grazes zero, so the plasmon can be many eV wide, and another zero could have counted. Its energy hasn't been tested against measurement."], "structure": {"cell": {"a": 5.449, "b": 5.5, "c": 7.77}, "sites": [["La", "4e", 0, 0.25, 0.627], ["Ir", "4a", 0, 0, 0], ["Pt", "4c", 0.25, 0.25, 0.25]], "relaxed_in": "r²SCAN", "starting_structure": "a calculated one from the Alexandria database"}, "values": {"unscreened_plasma_energy_of_free_electrons_eV": 3.78, "least_unscreened_plasma_energy_over_polarisations_eV": 3.6, "polarisation_of_plasmon_and_onset": "along a", "lowest_plasmon_eV": 12.78, "interband_onset_eV": null, "reflectance_percent": {"450 nm": 52, "550 nm": 59, "633 nm": 64, "650 nm": 65}, "permittivity_at_633_nm": {"ε1": -6.7, "ε2": 28}, "dip_in_reflectance": {"wavelength_nm": 400, "reflectance_percent": 50}, "interband_ε2": {"0.5 eV": 45, "0.75 eV": 31, "1 eV": 31, "1.25 eV": 38, "1.5 eV": 48, "2 eV": 27, "3 eV": 16, "5 eV": 8.9}, "plasmonic_quality_−ε1/ε2_at_633_nm": 0.24, "colour_CIELAB": {"L*": 81, "a*": 2, "b*": 6, "C*": 6}, "sunlight_absorbed_by_an_opaque_piece_percent": 40, "daylight_through_a_10_nm_film_percent": 19, "width_of_hyperbolic_range_eV": 0.0, "absorption_of_a_small_sphere_in_water_um2_per_um3": {"400 to 700 nm": 13, "700 to 1350 nm": 3.1}, "mean_interband_ε2_from_800_to_2500_nm": 36}, "ground_state": {"method": "r²SCAN", "program": "dft", "energy_above_hull_meV_per_atom": 17, "magnetic_order": "none"}, "notes_on_the_results": {"notes": ["The free electrons' plasma energy is 3.78 eV (4.0 along a, 3.7 along b and 3.6 along c). The plasmon is given for light polarised along a, where the crystal conducts best. That polarisation's ε₁ first rises through zero at 0.79 eV, but with an ε₂ of 31 that is too damped to count as a plasmon. The lowest zero that is sharp, or has little loss, is the plasmon at 12.78 eV.", "Up to 8 eV, the mean ε₂ of the transitions between bands has a local peak of 49 at 1.5 eV. For light polarised along a, the ε₂ of the transitions between bands is already over 1 at 0.3 eV, the lowest energy that is looked at, so no onset is given. A clear window, in which it stays under 1 just above the plasmon, is looked for only where the plasmon lies under 5 eV.", "At 633 nm, depending on the polarisation, it reflects 61% along a, 64% along b and 66% along c, a contrast of 5 points.", "The absorption of a small sphere of it in water has no strong, clear peak between 0.5 and 5 eV, but rises to 60 μm² per μm³ by 5 eV. The sphere's plasmon needs ε₁ near −3.5 and a small ε₂.", "From 1.53 eV to 1.80 eV, ε₁ is negative for one polarisation and positive for another, and that is the widest of several such stretches. But to count as hyperbolic it has to be larger in size than ε₂ in both, and no such range is 0.05 eV wide. Within that stretch it comes nearest at 1.59 eV, where ε is 4.9 + 39i along a, −5.5 + 47i along b and 1.4 + 48i along c."]}, "run_times": {"this_property": ["r²SCAN single point with independent-particle optics (6 atoms, 8×8×8 k-mesh, 126 bands, k·p interpolation between the k-points): 90 s on 4 vCPUs (AMD EPYC)."]}}